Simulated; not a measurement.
{"reaction": "InCpCl2 → InCl2 + Cp", "what": "Loss of Cp from dichloro(cyclopentadienyl)indium as a radical, in the gas", "ligands": {"Cp": "cyclopentadienyl"}, "about": "Each species is calculated as one uncharged molecule in vacuum, in its lowest form found, whatever its form in a real solid, liquid or vapour. Molecules are chosen to fill series, and some have never been made.", "series": ["Loss of Cp from MCpCl2 as a radical, in the gas", "Loss of X from InCl2X as a radical, in the gas", "Loss of Cp from InCpZ2 as a radical, in the gas"], "method": {"program": "The DFT code, in Gaussian basis sets, with all electrons and scalar relativity (X2C).", "structures": "Shapes, conformers and spins were searched with the learned potential OrbMol-v2. The lowest few of each spin were then relaxed in PBE0-D3(BJ), which also gave the harmonic vibrations. That used x2c-TZVPPall on C and H, and the energies' basis on other atoms.", "energies": "Single points on those structures, each with a search for lower electronic states, in x2c-TZVPPall (quadruple zeta from K on) with added diffuse functions, and with no counterpoise correction. Open shells are unrestricted, and so is a singlet where that lowers it. Each species has the spin that is lowest in ωB97M-V, which is the main method. ωB97M(2) is a double hybrid.", "CCSD(T)": "On restricted Hartree–Fock orbitals, in x2c-TZVPPall, plus MP2's change on going to x2c-QZVPPall with added diffuse functions. Hf to Hg instead have cc-pwCVTZ-PP and cc-pwCVQZ-PP, with core potentials. The valence is correlated, with any shells just under it, and the rest is frozen. It isn't extrapolated to a complete basis.", "thermal_terms": "An ideal gas at 1 bar, of rigid rotors with PBE0-D3(BJ)'s unscaled harmonic vibrations. The entropy of modes under about 100 cm⁻¹ is damped by Grimme's formula. Only one conformer counts, so entropies and free energies of floppy molecules are rough. All the methods share these terms, and the spin–orbit shift.", "charges_and_bond_orders": "Intrinsic charges and spin populations come from the DFT code's own form of intrinsic atomic orbitals, and bond orders are Wiberg–Mayer indices in similar orbitals.", "spin_orbit_coupling": "Its shift is that of self-consistent two-component PBE0, in a triple-zeta basis with spin–orbit core potentials on heavy atoms. A light degenerate radical has its first-order lowering instead, and a free F, Cl or Br atom has its hydride's shift plus that lowering (an atom's from the DFT code's built-in PBE atom)."}, "check_against_measurements": "This reaction counts as unchecked, as the check had too few cases like it. On 36 measured main-group bond enthalpies (nearly all to H, halogens or alkyls, and none of them to Ga or In), ωB97M-V is off by a mean of 10 kJ/mol (3.1%), and passes the marks that were set beforehand.", "check_of_the_search": "Of 139 random reactions that were searched again, with 2.5 times the effort and other random starts, 0 of 263 species and 2 of 32 saddles came out over 4 kJ/mol lower. The largest fall in a barrier was 41 kJ/mol (13%). The reaction enthalpies moved by a mean of 0.1 kJ/mol (0.04%). That leaves out 1 whose repeat hadn't ended.", "products_less_reactants": {"enthalpy_at_298_K_kJ_per_mol": {"ωB97M-V": 215.8, "PBE0-D3(BJ)": 210.0, "r²SCAN-D4": 201.6, "ωB97M(2)": 225.9, "CCSD(T)": 221.0}, "agreement": "The 5 values agree on its sign. They span 24 kJ/mol, or 11% of ωB97M-V's.", "its_parts_kJ_per_mol": {"ωB97M-V electronic energy": 227.4, "spin–orbit shift": 0.1, "PBE0-D3(BJ) zero-point energy": -13.7, "heating to 298 K": 2.0}, "PBE0-D3(BJ)_entropy_at_298_K_J_per_mol_K": 187, "ωB97M-V_Gibbs_energy_at_1_bar_kJ_per_mol": {"298 K": 160, "500 K": 120, "700 K": 81}, "D3(BJ)_dispersion's_part_of_PBE0's_value_kJ_per_mol": 13.7}, "the_broken_bond_in_PBE0-D3(BJ)": {"ligand": "Cp", "binds": "by 2 of its 5 possible donor atoms", "distances_Å": {"In–C": [2.307, 2.309, 2.954, 2.956, 3.28]}, "sum_of_those_bonds'_orders": 1.02, "ligand's_intrinsic_charge_e": -0.27, "ligand's_Bader_charge_e": -0.34, "electronic_energy_to_part_the_unrelaxed_fragments_kJ_per_mol": 247, "their_relaxation_afterwards_kJ_per_mol": {"the rest": -1, "the ligand": -24}}, "ceilings_on_the_rate": {"method": "A rough ceiling, as no path was searched: the equilibrium constant, times the rate at which the two products would rejoin if every collision of hard spheres 5 Å across did so, and at most kT/h. A barrier to rejoining, a change of spin or the need to line up makes the real rate lower, perhaps by powers of ten. It's the forward rate alone, in the high-pressure limit, so a small molecule at a reactor's pressure can be far slower, and a surface far faster. The rates aren't checked against measurements, and an error of 10 kJ/mol changes one 8-fold at 300 °C. The methods share their entropies, whose error can be tenfold too, and isn't in the spread.", "200 °C": {"log10_of_the_rate_per_s": {"PBE0-D3(BJ)": -3.5, "r²SCAN-D4": -2.6, "ωB97M(2)": -5.3, "CCSD(T)": -4.7}, "spread_across_methods_in_powers_of_ten": 2.7, "in_ωB97M-V": {"set_by": "the products' parting", "ΔH_kJ_per_mol": 215, "log10_of_the_prefactor_of_exp(−ΔH/RT)_per_s": 19.6}}, "300 °C": {"log10_of_the_rate_per_s": {"ωB97M-V": 0.0, "PBE0-D3(BJ)": 0.6, "r²SCAN-D4": 1.3, "ωB97M(2)": -0.9, "CCSD(T)": -0.5}, "spread_across_methods_in_powers_of_ten": 2.2, "in_ωB97M-V": {"set_by": "the products' parting", "ΔH_kJ_per_mol": 214, "log10_of_the_prefactor_of_exp(−ΔH/RT)_per_s": 19.5}}, "400 °C": {"log10_of_the_rate_per_s": {"PBE0-D3(BJ)": 3.4, "r²SCAN-D4": 4.0, "ωB97M(2)": 2.2, "CCSD(T)": 2.5}, "spread_across_methods_in_powers_of_ten": 1.9, "in_ωB97M-V": {"set_by": "the products' parting", "ΔH_kJ_per_mol": 213, "log10_of_the_prefactor_of_exp(−ΔH/RT)_per_s": 19.4}}}, "species": [{"species": "InCpCl2", "name": "dichloro(cyclopentadienyl)indium", "formula": "C5H5Cl2In", "spin": "singlet", "starts_relaxed": {"by the learned potential": 24, "by DFT, until clearly higher": 1}, "in_PBE0-D3(BJ)": {"bonds_to_the_centre": [{"ligand": "Cp", "count": 1, "binds": "by 2 of its 5 possible donor atoms", "distances_Å": {"In–C": [2.307, 2.309, 2.954, 2.956, 3.28]}, "sum_of_those_bonds'_orders": 1.02, "ligand's_intrinsic_charge_e": -0.27}, {"ligand": "Cl", "count": 1, "distances_Å": {"In–Cl": 2.309}, "bond_order": 0.92, "relaxed_force_constant_N_per_m": 215, "ligand's_intrinsic_charge_e": -0.36}, {"ligand": "Cl", "count": 1, "distances_Å": {"In–Cl": 2.329}, "bond_order": 0.87, "relaxed_force_constant_N_per_m": 202, "ligand's_intrinsic_charge_e": -0.38}], "angles_degrees": {"Cl–In–Cl": [118], "Cl–In–Cp": [119, 123]}, "centre's_charge_e": {"intrinsic": 1.01, "Bader": 1.51}, "dipole_moment_D": 3.03, "highest_filled_level_eV": -7.33, "orbital_gap_eV": 5.19, "zero_point_energy_kJ_per_mol": 223.5, "entropy_at_298_K_J_per_mol_K": 411, "strongest_harmonic_infrared_bands_[cm⁻¹,km/mol]": [[370, 77], [380, 53], [787, 119], [836, 88], [992, 54]], "atoms_Å": "In 0.000 0.000 0.000; C -3.173 0.833 -0.033; C -2.858 -0.378 -0.654; C -1.748 -0.179 -1.498; C -1.375 1.241 -1.375; C -2.282 1.818 -0.463; H -3.947 0.972 0.706; H -3.359 -1.322 -0.499; H -1.410 -0.837 -2.287; H -0.727 1.769 -2.063; H -2.266 2.847 -0.139; Cl -0.362 -0.105 2.278; Cl 2.136 -0.490 -0.789"}}, {"species": "InCl2", "name": "indium dichloride", "formula": "Cl2In", "spin": "doublet", "⟨S²⟩_in_ωB97M-V": 0.755, "starts_relaxed": {"by the learned potential": 8, "by DFT, until clearly higher": 3}, "in_PBE0-D3(BJ)": {"bonds_to_the_centre": [{"ligand": "Cl", "count": 2, "distances_Å": {"In–Cl": 2.352}, "bond_order": 0.95, "relaxed_force_constant_N_per_m": 178, "ligand's_intrinsic_charge_e": -0.36}], "angles_degrees": {"Cl–In–Cl": [119]}, "centre's_charge_e": {"intrinsic": 0.72, "Bader": 1.12}, "centre's_intrinsic_spin_population": 0.67, "dipole_moment_D": 2.57, "highest_filled_level_eV": -7.11, "orbital_gap_eV": 2.65, "zero_point_energy_kJ_per_mol": 4.5, "entropy_at_298_K_J_per_mol_K": 312, "strongest_harmonic_infrared_bands_[cm⁻¹,km/mol]": [[320, 19], [349, 82]], "atoms_Å": "In 0.000 0.000 0.000; Cl -2.211 -0.617 0.513; Cl 1.285 -1.389 -1.397"}}, {"species": "Cp", "name": "cyclopentadienyl radical", "formula": "C5H5", "smiles": "[CH]1C=CC=C1", "spin": "doublet", "⟨S²⟩_in_ωB97M-V": 0.767}], "run_times": ["search over shapes, conformers and spins, with the learned potential OrbMol-v2, 3 runs (3 to 13 atoms): 12 to 77 s each on 4 vCPUs (AMD EPYC).", "PBE0-D3(BJ) relaxations and vibrations, in the DFT code (13 atoms): 169 s on 8 vCPUs (AMD EPYC).", "single points in four functionals, with PBE0's charges and bond orders, in the DFT code (13 atoms): 121 s on 8 vCPUs (AMD EPYC).", "PBE0-D3(BJ) relaxations and vibrations, in the DFT code, 2 runs (3 to 10 atoms): 28 to 102 s each on 4 vCPUs (AMD EPYC).", "single points in four functionals, with PBE0's charges and bond orders, in the DFT code, 2 runs (3 to 10 atoms): 43 to 54 s each on 4 vCPUs (AMD EPYC).", "PBE0 single points without and with spin–orbit coupling, in the DFT code, 3 runs (3 to 13 atoms): 14 to 24 s each on 4 vCPUs (AMD EPYC).", "CCSD(T) in a triple-zeta basis, and MP2 in a quadruple-zeta one, in the DFT code (13 atoms): 198 s on 16 vCPUs (AMD EPYC).", "CCSD(T) in a triple-zeta basis, and MP2 in a quadruple-zeta one, in the DFT code, 2 runs (3 to 10 atoms): 14 to 66 s each on 8 vCPUs (AMD EPYC).", "PBE0-D3(BJ) single points of the two unrelaxed fragments, in the DFT code (10 atoms): 12 s on 4 vCPUs (AMD EPYC)."]}